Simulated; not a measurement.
{"formula": "SrLaPd4In2", "space_group": "P-6m2", "property": "electron–phonon coupling and superconductivity", "method": {"name": "Harmonic phonons and their coupling to the electrons by linear response in r²SCAN, without spin–orbit coupling, and then the isotropic Eliashberg equations, with an assumed μ* of 0.13, the conventional value (arXiv:cond-mat/9604124), which we take at the phonons' root mean square energy", "program": "dft", "known_error": "In our tests on 39 superconductors it gave 0.3 to 5.5 times the measured transition temperature, and typically 1.3 times, on 20 its λ was typically 1.5 times the value inferred from experiment, and a few metals that hardly superconduct, or don't, got transitions of up to 12 K."}, "notes": ["The mesh of phonons stands for a supercell 14 Å wide. The electrons' smearing of 0.4 eV, with which the phonons were calculated, can hide a weak charge-density wave. For the sums over the Fermi surface, the phonons and their coupling were interpolated onto a much denser mesh.", "With an eighth of the points on the mesh for the Fermi surface, λ comes out within 1%. The full mesh's density of states is within 3% of the converged one. The phonons' own mesh wasn't refined. At q = (0.5, 0, 0) and q = (0.5, 0, 0.5) in the reciprocal axes of the cell that is given, where a distortion would double the primitive cell, the phonons are merely interpolated, so an instability there could be missed.", "A transition temperature of zero means that none was found down to 0.1 K."], "values": {"electron_phonon_coupling_lambda": 0.34, "lambda_by_the_element_that_moves": {"Sr": 0.03, "La": 0.05, "Pd": 0.18, "In": 0.08}, "three_lowest_branches_share_of_lambda_percent": 33, "most_strongly_coupled_share_of_the_zone_that_gives_half_of_lambda_percent": 43, "superconducting_temperature_K": 0.0, "superconducting_temperature_at_other_mu_star_K": {"0.10": 0.14, "0.16": 0}, "superconducting_temperature_anisotropic_K": 0.0, "sommerfeld_coefficient_with_phonon_enhancement_mJ_per_K2_per_mol_of_formula_units": 11, "states_of_both_spins_at_fermi_level_per_eV_per_atom": 0.45, "plasma_energy_eV": 4.9, "root_mean_square_fermi_speed_1e6_m_per_s": 0.69, "coupling_weighted_logarithmic_mean_phonon_energy_meV": 9.0, "coupling_weighted_root_mean_square_phonon_energy_meV": 11, "lambda_times_mean_square_phonon_energy_meV2": 40, "phonon_energy_below_which_half_of_lambda_lies_meV": 9.0, "highest_phonon_energy_meV": 22}, "structure": {"cell": {"a": 4.639, "c": 9.778}, "sites": [["Sr", "1a", 0, 0, 0], ["La", "1d", "1/3", "2/3", 0.5], ["Pd", "2g", 0, 0, 0.3288], ["Pd", "2h", "1/3", "2/3", 0.1974], ["In", "2i", "2/3", "1/3", 0.2536]], "relaxed_in": "r²SCAN", "starting_structure": "a calculated one from the Open Quantum Materials Database"}, "ground_state": {"method": "r²SCAN", "program": "dft", "energy_above_hull_meV_per_atom": 14, "magnetic_order": "none"}, "run_times": {"this_property": ["r²SCAN single point, 2 runs (8 atoms): 8 s (75 k-points) and 39 s (605 k-points) on 4 vCPUs (Intel Xeon).", "r²SCAN relaxation (8 atoms, 256 k-points, 5 steps): 27 s on 4 vCPUs (Intel Xeon).", "r²SCAN DFPT electron–phonon coupling with its ground state, Boltzmann resistivity and Eliashberg equations (8 atoms, 144 k-points, 18-point q-mesh, 3,888-point fine k- and q-mesh): 11 min on 60 vCPUs (Intel Xeon).", "Together these used 11 vCPU-hours."]}}